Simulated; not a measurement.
{"formula": "Sn2P2S6", "space_group": "P2_1/c", "property": "surface energy and band edges", "of": {"face": "(0 1 0)", "termination": "S, with S at 0.85 Å beneath it as cut"}, "method": {"name": "r²SCAN on a slab, with HSE06 for the band edges that are marked so", "program": "dft", "known_error": "In our tests on ten faces, ionisation energies were on average 0.4 eV off in HSE06 and 0.8 in r²SCAN, and up to 1.1 and 1.7 too low (MgO), and seven faces' affinities 0.3 and 0.4 eV off on average, and up to 0.9 and 1.2; the surface energy is untested."}, "notes": ["The cut isn't flat, but goes round some atoms.", "The cut breaks 3.2 Sn–S (2.83 Å) bonds per nm², besides 3.2 Sn–S (3.36 Å) contacts, for the two new faces together.", "The slab is bare and stoichiometric. A learned potential (PET-OMat) chose its cut and starting positions, from which r²SCAN relaxed it, with its middle held. A reconstruction may have been missed.", "The values leave out spin–orbit coupling.", "The remaining notes are on the crystal's structure and ground state.", "A real form can lie above another if it is made at high pressure or temperature. DFT can also misrank two forms, as r²SCAN puts rutile above anatase, and hcp Co above bcc.", "The gap in r²SCAN is typically 20 to 30% too narrow, by our tests."], "caution": "Some of these results are doubtful; see the notes after them.", "values": {"surface_energy_J_per_m2": 0.12, "ionisation_energy_eV": 6.07, "electron_affinity_eV": 4.06, "ionisation_energy_hse06_eV": 6.34, "electron_affinity_hse06_eV": 3.91, "gap_at_face_eV": 2.02, "tensile_surface_stress_averaged_over_directions_N_per_m": 0.1, "outer_atoms_move_out_from_slab_middle_A": {"S": -0.03}}, "structure": {"cell": {"a": 6.575, "b": 7.657, "c": 11.508, "beta": 123.83}, "sites": [["Sn", "4e", 0.2397, 0.1491, 0.2832], ["P", "4e", 0.1243, 0.605, 0.0711], ["S", "4e", 0.097, 0.2024, 0.94], ["S", "4e", 0.2986, 0.6871, 0.9792], ["S", "4e", 0.3538, 0.0008, 0.7625]], "relaxed_in": "r²SCAN", "starting_structure": "a calculated one from the Materials Project", "slab": {"atoms": 60, "thickness_A": 23.0, "surface_cell": {"a": 6.58, "b": 9.56, "gamma": 91.0}}}, "ground_state": {"method": "r²SCAN", "program": "dft", "energy_above_hull_meV_per_atom": 7, "magnetic_order": "none"}, "notes_on_the_results": {"notes": ["The face is weakly bound and r²SCAN lacks long-range dispersion forces, so its surface energy may be too low.", "The remaining notes are on the crystal's structure and ground state.", "The crystal lies 7 meV per atom above another structure of this formula, a measured one (COD 7222638) in space group Pc."]}, "run_times": {"this_property": ["The learned potential PET-OMat, first guess at the structure, which DFT may not use (20 atoms): 13 s on 4 vCPUs (AMD EPYC).", "The learned potential PET-OMat, screening and relaxations of candidate slabs, 3 runs (at most 128 atoms): from 83 s (1 face) to 10 min (15 faces) on 16 vCPUs (AMD EPYC), summing to 13 min.", "r²SCAN relaxation in a fixed cell, 6 runs (cell with vacuum): from 24 s (40 atoms, 6 k-points, 6 steps) to 43 s (60 atoms, 6 k-points, 8 steps) on 16 vCPUs (AMD EPYC), summing to 3.3 min.", "r²SCAN single point, 6 runs (cell with vacuum): from 18 s (40 atoms, 8 k-points) to 39 s (60 atoms, 12 k-points) on 16 vCPUs (AMD EPYC), summing to 2.5 min.", "r²SCAN single point, 6 runs: from 11 s (20 atoms, 36 k-points) to 32 s (40 atoms, 4 k-points, cell with vacuum) on 4 vCPUs (AMD EPYC), summing to 2.1 min.", "r²SCAN single point with band energies, 3 runs (60 atoms, cell with vacuum): from 56 s (12 k-points, bands at 16 k-points) to 85 s (12 k-points, bands at 17 k-points) on 16 vCPUs (AMD EPYC), summing to 3.5 min.", "r²SCAN single point with band energies, 2 runs (20 atoms, bands at 1 k-point): 12 s (24 k-points) and 12 s (16 k-points) on 4 vCPUs (AMD EPYC).", "HSE06 single point with band energies (20 atoms, 24 k-points, bands at 4 k-points): 26 s on 32 vCPUs (AMD EPYC).", "HSE06 single point, 3 runs (40 atoms, cell with vacuum): from 27 s (2 k-points) to 52 s (4 k-points) on 16 vCPUs (AMD EPYC), summing to 2.1 min.", "Together these used 7.0 vCPU-hours.", "These runs were for 3 cuts of its faces together."]}}